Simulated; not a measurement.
{"formula": "Rh2MnSb", "space_group": "I4/mmm", "property": "orbital make-up of the electronic states", "method": {"name": "r²SCAN, with Löwdin's projections of the states", "program": "our DFT code", "known_error": "In our tests on 61 crystals, our DFT code and VASP agreed within 0.05 eV on a centre and 1 point on a share nine times in ten, but another choice of orbitals often changes a share by 10 to 60% of itself, and typically moves a centre by 0.1 eV, or by 0.3 for an early metal's d and 0.7 for a metal's p."}, "notes": ["Our DFT code projects the states on free atoms' orbitals, made orthogonal by Löwdin's method, and our own script averages over energy, so counts and shares are approximate.", "A shell's centre is the mean energy of the middle 80% of its filled states, over all its element's atoms, and its marks are the means around their 10% and 90% points. Its count includes its share of the bonds, so a formally empty shell has one too.", "Energies are from the Fermi level, and states are counted down to −12 eV, or −17 for Sb 5s and Sb 5p. A shell may have gaps between its marks, so its centre is a mean and needn't be a level. Weight in a distant band can pull a mark far out, and the centre too.", "Densities of states are of both spins, and are converged to about 5%, except beside narrow peaks and in dips. Those at the Fermi level are averaged over about 0.1 eV, so beside a steep edge they take in its tail.", "The rest of the states lies in shells that aren't named, such as most elements' outer s, or in no orbital, as between the atoms. Most metals' empty p shells aren't projected on, so their neighbours' counts and shares take in part of that weight.", "These states are calculated without spin–orbit coupling, which would split Sb 5p.", "The remaining notes are on the crystal's structure and ground state.", "r²SCAN can give a metal moments that are too large, or that the real one lacks, and can choose the wrong order."], "structure": {"cell": {"a": 4.158, "c": 7.078}, "sites": [["Rh", "4d", 0, 0.5, 0.25], ["Mn", "2a", 0, 0, 0], ["Sb", "2b", 0, 0, 0.5]], "relaxed_in": "r²SCAN", "starting_structure": "a calculated one from the Materials Cloud three-dimensional crystals database, as copied in the data set Massive Atomic Diversity"}, "values": {"filled_shells": {"Rh 4d": {"electrons_per_atom": 8.5, "centre_eV": -2.98, "lower_mark_eV": -5.4, "upper_mark_eV": -1.2}, "Mn 3d": {"electrons_per_atom": 5.6, "centre_eV": -3.19, "lower_mark_eV": -5.1, "upper_mark_eV": -1.3}, "Sb 5s": {"electrons_per_atom": 1.5, "centre_eV": -11.24, "lower_mark_eV": -12.0, "upper_mark_eV": -6.2}, "Sb 5p": {"electrons_per_atom": 3.4, "centre_eV": -5.24, "lower_mark_eV": -7.0, "upper_mark_eV": -1.7}}, "states_at_the_fermi_level_per_eV_per_atom": 0.32, "mean_states_per_eV_per_atom_in_ranges_from_the_fermi_level": {"−1.5 to 0 eV": 0.63, "−0.3 to 0 eV": 0.3, "0 to 0.3 eV": 0.37, "0 to 1.5 eV": 0.51}, "shares_at_the_fermi_level_percent": {"Rh 4d": 50, "Sb 5p": 20, "Mn 3d": 18, "Sb 5s": 2, "the rest": 10}, "states_at_the_fermi_level_per_eV_per_atom_of_its_element": {"Rh 4d": 0.32, "Mn 3d": 0.23, "Sb 5s": 0.029, "Sb 5p": 0.25}}, "ground_state": {"method": "r²SCAN", "program": "our DFT code", "energy_above_hull_meV_per_atom": 29, "magnetic_order": "ferromagnetic"}, "notes_on_the_results": {"notes": ["Within 1.5 eV of the Fermi level the density of states, per eV and atom and averaged over about 0.1 eV, is highest (1.20) at −1.20 eV. Within 1.5 eV of the Fermi level it is lowest (0.27) at +1.10 eV."]}, "run_times": {"this_property": ["Our DFT code, r²SCAN single point with density of states (4 atoms, 10×10×10 k-mesh, 19×19×19 k-mesh for the density of states, spin-polarised): 16 s on 16 vCPUs (AMD EPYC)."]}}